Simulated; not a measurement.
{"step": "Al(CH3CH(CH2)CH3)3F* + RuF4* → Al(CH3CH(CH2)CH3)2F* + Ru(CH3CH(CH2)CH3)F4*", "abbreviations": {"CH3CH(CH2)CH3": "isobutyl, C4H9"}, "face": "RuAl(110)", "about": "Part of a network of reactions for the thermal atomic layer deposition of RuAl on itself. The slab was cut from the crystal at rev-vdW-DF2's lattice (a = 2.993 Å), and is 6.3 Å thick, with its lowest 50% of atoms held and Al and Ru outermost. In rev-vdW-DF2 its surface energy is 42% above that of the lowest face that was tried, (100), at chemical potentials midway between those of the film's equilibria with its two neighbouring solids. In rev-vdW-DF2's tests of this slab with Cl, CO and an adatom, a finer k-mesh than the energies' moved an energy of adsorption by up to 0.007 eV (0.4%), a wider cell (where the site was the same) by 0.01 eV (0.6%), and more held layers by 0.05 eV (2.7%), where the percentages are of those energies' mean size. The clean slab has no moment in rev-vdW-DF2, but r²SCAN+rVV10 has a magnetic state that is 1 meV an atom lower, which isn't used.", "method": "Plane-wave PAW DFT in our DFT code. rev-vdW-DF2 made the structures and vibrations, from starts that learned potentials proposed, and r²SCAN+rVV10, optB88-vdW and RPBE are single points on those structures. optB88-vdW is close kin to rev-vdW-DF2, so their agreement shows little, and RPBE has no dispersion, so it binds large fragments too weakly. A star marks what is adsorbed. Each fragment is alone in its cell on a clean face, where a film that grows is crowded and rough. Energies are electronic, with no zero-point energy unless they say so. The slab is Al56Ru56, with its lowest 56 atoms held, in a cell of 1.77 nm² by 27.5 Å, with a dipole correction. Its k-mesh is 2×2 shifted for structures and 3×3 shifted for energies, which are extrapolated from a Gaussian smearing of 0.2 eV. Each energy had a search for lower electronic states. rev-vdW-DF2's also tested for a magnet, and the other methods have spin only where it found one. Wavenumbers are with the slab held still, so by the reduced mass the stretch of a bond to one of its atoms is too low, by up to about half where that atom is much the lighter. Reactants and products are each at their lowest found, and apart, from runs that aren't among those timed here. Atoms count as bonded within 1.22 times the sum of their covalent radii plus 0.1 Å, and hollows of different stacking aren't told apart.", "search": "The learned potential PET-MAD began 18 scans and 40 guesses with the bonds half made, and refined the lowest, which it also tried at 24 other places. Another learned potential climbed from 32 copies of the lowest tops. DFT tried 1 of the lowest paths, and a lower one may exist. Moves between sites and conformers are taken to be faster than the step. One calculator jumped between all these structures, which is the likely cause of any warning on its trajectory's energy.", "known_errors": ["Against 15 barriers of small molecules on Ru, Rh, Ir and NiAl, derived from measurements (three are those of functionals that match molecular beams, one of them RPBE), the mean absolute error was 0.41 eV (46% of the mean size) in rev-vdW-DF2, 0.50 (55%) in r²SCAN+rVV10, 0.35 (39%) in optB88-vdW and 0.16 (18%) in RPBE. On average rev-vdW-DF2 put the 7 from the gas 0.56 eV (77%) too low, the 5 splittings on the surface 0.29 eV (31%) too low and the 3 recombinations 0.28 eV (22%) too high. In rev-vdW-DF2, 29 differences between them of over 0.2 eV (0.87 on average) were 58% off, and 86% had the right sign. So rev-vdW-DF2 missed our pass mark (0.2 eV and 25%, with differences under 50% off and 85% right in sign). RPBE met it. Trends between faces are barely tested. No measured case had a halogen, a precursor or a large ligand, or was on Mo or a silicide.", "In all 26 whole reactions that were checked against tabulated enthalpies (of metal halides, carbonyls and RuO₄), all four methods put the way from the gaseous precursor to the film too far uphill, by a mean 1.6 to 1.9 eV a molecule (47% to 57% of the mean size). Their spread doesn't show this error, and how it's shared among the steps is unknown.", "A random 162 steps were searched again on PET-MAD alone, about three times as hard and from another seed. In rev-vdW-DF2 its top was over 0.1 eV lower (about 14% of a typical barrier) in 24, and that much higher in 11. Only 10 of the lower ones were converged saddles that lead to the products, and those were at most 0.5 eV lower.", "As a test of the program alone, VASP made r²SCAN+rVV10 single points on the same structures for 1099 steps of smaller fragments without spin. Its barriers differed from our DFT code's by a mean 0.004 eV (0.6% of their mean size), and by at most 0.03."], "outcome": "The top is a saddle that was converged on DFT's forces, with a negative curvature along its mode. DFT relaxations from its two sides gave the structures before and after it. Those could stop at 0.05 eV/Å, so either may be a shelf and no true minimum.", "top_above_the_reactants_eV": {"rev-vdW-DF2": 0.96, "r²SCAN+rVV10": 0.81, "optB88-vdW": 0.9, "RPBE": 0.74, "range": "0.22 eV, 26% of their mean size (0.15 eV without RPBE)"}, "reaction_energy_eV": {"rev-vdW-DF2": -0.62, "r²SCAN+rVV10": -0.75, "optB88-vdW": -0.42, "RPBE": -0.89, "range": "0.47 eV, 70% of their mean size (0.33 eV without RPBE)", "signs": "agree"}, "rates": {"about": "By transition-state theory, at kT/h over the highest in free energy of the top and the two sides, with no tunnelling, diffusion or count of equivalent paths. Where two fragments meet, a constant is per site, and is to be multiplied by both coverages. The adsorbate's atoms vibrate harmonically on a rigid slab, with imaginary modes and those under 50 cm⁻¹ raised to that, which understates the entropy of what is loosely bound.", "°C": [200, 300, 400], "forward": {"rev-vdW-DF2_zero_point_change_to_the_top_eV": 0.04, "rev-vdW-DF2_prefactor_over_the_top_at_300_°C_per_s": "1.9e+13", "log10_rate_constant_per_s": {"rev-vdW-DF2": [2.6, 4.5, 5.9], "r²SCAN+rVV10": [4.2, 5.8, 7.0], "optB88-vdW": [3.2, 5.0, 6.3], "RPBE": [5.0, 6.5, 7.5], "range": [2.4, 2.0, 1.6], "range_without_RPBE": [1.6, 1.3, 1.1]}}, "backward": {"rev-vdW-DF2_zero_point_change_to_the_top_eV": 0.0, "rev-vdW-DF2_prefactor_over_the_top_at_300_°C_per_s": "1.5e+12", "log10_rate_constant_per_s": {"rev-vdW-DF2": [-4.6, -1.7, 0.4], "r²SCAN+rVV10": [-4.4, -1.5, 0.6], "optB88-vdW": [-1.8, 0.7, 2.4], "RPBE": [-5.2, -2.1, 0.0], "range": [3.4, 2.8, 2.4], "range_without_RPBE": [2.8, 2.4, 2.0]}}}, "in_rev-vdW-DF2": {"apart": {"Al(CH3CH(CH2)CH3)3F*": "H to 1 Ru; F to 1 Al", "RuF4*": "Ru to 4 Al and 1 Ru; F to 1 Al (×4)", "Al(CH3CH(CH2)CH3)2F*": "Al to 1 Al and 2 Ru; C to 1 Ru; H to 1 Ru", "Ru(CH3CH(CH2)CH3)F4*": "Ru to 2 Al and 1 Ru; F to 1 Al (×4)"}, "along_the_path": {"before": {"eV_against_the_top_on_the_structures_mesh": -0.11, "parting_Al1–C15_Å": 2.05, "forming_C15–Ru42_Å": 2.98, "bonded": "H to 1 Ru; F to 1 Ru; Ru to 2 Al and 1 Ru; F to 1 Al (×4)"}, "top": {"eV_against_the_top_on_the_structures_mesh": 0.0, "parting_Al1–C15_Å": 2.21, "forming_C15–Ru42_Å": 2.46, "bonded": "F to 1 Ru; Ru to 2 Al and 1 Ru; F to 1 Al (×4)"}, "after": {"eV_against_the_top_on_the_structures_mesh": -1.11, "parting_Al1–C15_Å": 3.62, "forming_C15–Ru42_Å": 2.1, "bonded": "F to 1 Ru; Ru to 2 Al and 1 Ru; F to 1 Al (×3)"}}, "at_the_top": {"bonds_to_the_slab_Å": {"F41–Ru(s)": [2.26], "Ru42–Ru(s)": [2.35], "Ru42–Al(s)": [3.05, 3.07], "F43–Al(s)": [1.85], "F44–Al(s)": [1.83], "F45–Al(s)": [1.82], "F46–Al(s)": [1.86]}, "own_bonds_Å": {"Al1–C2": 2.0, "C2–C5": 1.54, "C5–C7": 1.53, "C5–C11": 1.54, "Al1–C15": 2.21, "C15–C18": 1.52, "C18–C20": 1.53, "C18–C24": 1.54, "Al1–C28": 2.0, "C28–C31": 1.53, "C31–H32": 1.16, "C31–C33": 1.53, "C31–C37": 1.53, "Al1–F41": 1.78, "C15–Ru42": 2.46, "Ru42–F43": 2.08, "Ru42–F44": 2.19, "Ru42–F45": 2.16, "Ru42–F46": 2.08}, "bader_charge_e": -2.61, "bader_charges_e": {"Al1": 2.31, "C2": -0.65, "C5": 0.09, "C7": 0.01, "C11": 0.01, "C15": -0.58, "C18": 0.09, "C20": 0.02, "C24": 0.02, "C28": -0.62, "C31": 0.08, "C33": 0.01, "C37": 0.02, "F41": -0.85, "Ru42": 1.01, "F43": -0.8, "F44": -0.83, "F45": -0.82, "F46": -0.8}, "work_function_eV": {"clean": 4.91, "with_it": 4.72}, "d_band_centre_of_the_bonded_atoms_when_clean_eV": -0.83, "largest_move_of_a_slab_atom_Å": 0.54, "wavenumbers_cm-1": "230i 30 38 50 59 62 66 72 76 85 94 100 107 113 118 121 125 138 145 157 167 174 183 194 211 219 226 231 250 254 260 267 271 283 290 315 327 331 333 336 360 366 369 382 389 394 400 411 423 463 477 532 572 609 626 641 681 781 797 802 825 870 894 897 920 928 936 940 942 948 961 989 998 1011 1040 1086 1106 1127 1154 1157 1157 1166 1170 1186 1198 1247 1285 1289 1300 1309 1321 1328 1342 1347 1348 1355 1373 1383 1392 1398 1419 1425 1427 1432 1435 1436 1439 1440 1448 1451 1456 2333 2757 2843 2853 2872 2881 2893 2904 2914 2931 2933 2938 2941 2947 2957 2965 2973 2978 2981 2991 2991 2999 3000 3002 3003 3009 3112", "structure_Å": "Al1 0.00 0.00 3.94; C2 -1.60 0.23 5.12; H3 -1.40 1.13 5.73; H4 -1.61 -0.60 5.85; C5 -3.00 0.36 4.49; H6 -3.74 0.42 5.31; C7 -3.14 1.65 3.68; H8 -4.15 1.76 3.27; H9 -2.93 2.54 4.29; H10 -2.43 1.65 2.83; C11 -3.39 -0.86 3.65; H12 -4.44 -0.79 3.32; H13 -3.29 -1.80 4.21; H14 -2.76 -0.94 2.74; C15 0.82 -2.04 4.05; H16 0.07 -2.08 3.25; H17 1.81 -1.62 3.88; C18 0.67 -3.02 5.20; H19 1.39 -3.85 5.04; C20 -0.73 -3.64 5.24; H21 -0.97 -4.13 4.28; H22 -0.80 -4.39 6.04; H23 -1.49 -2.87 5.42; C24 1.04 -2.37 6.54; H25 2.05 -1.93 6.50; H26 0.33 -1.57 6.79; H27 1.02 -3.11 7.35; C28 1.62 1.17 4.04; H29 1.72 1.54 5.08; H30 2.50 0.52 3.87; C31 1.74 2.39 3.12; H32 1.56 2.03 2.04; C33 3.15 3.00 3.16; H34 3.28 3.79 2.38; H35 3.92 2.23 3.00; H36 3.34 3.47 4.13; C37 0.67 3.44 3.43; H38 -0.34 3.05 3.27; H39 0.78 4.35 2.81; H40 0.76 3.75 4.48; F41 -0.59 0.05 2.26; Ru42 1.55 -3.25 2.02; F43 1.26 -5.30 2.27; F44 -0.60 -2.98 1.71; F45 1.93 -1.14 1.73; F46 3.59 -3.61 2.24; Ru(s) -0.93 0.30 0.05; Al(s) 4.10 -4.04 0.51; Al(s) 1.50 -5.90 0.53; Ru(s) 1.65 -3.37 -0.32; Al(s) -0.98 -2.32 0.05; Al(s) 1.55 -0.55 0.05"}}, "notes": ["Whatever has over nine atoms other than H is in a wider cell than the rest. Each energy is taken against its own cell's clean slab."], "notes_on_the_results": {"doubts": ["RuF4* has a moment, but r²SCAN+rVV10 would make the whole slab a magnet. So that method ran without spin, and its energy includes rev-vdW-DF2's change with spin, of -0.00 eV."]}, "run_times": ["a search for a fragment's poses with the learned potential PET-MAD (153 atoms): 1,490 s on 16 vCPUs (Intel Xeon).", "a search for a step's saddles with the learned potential PET-MAD (158 atoms): 3,902 s on 16 vCPUs (Intel Xeon).", "rev-vdW-DF2 search for a saddle and its ends in our DFT code, with the learned potential PET-MAD choosing the steps (158 atoms): 2,954 s on 16 vCPUs (Intel Xeon).", "rev-vdW-DF2 relaxation of a slab in our DFT code (112 atoms): 59 s on 16 vCPUs (Intel Xeon).", "rev-vdW-DF2 single point on a slab in our DFT code, with a search for lower electronic states, 3 runs (112 to 158 atoms): 66 to 628 s each on 16 vCPUs (AMD EPYC, Intel Xeon).", "r²SCAN+rVV10 single point on a slab in our DFT code, with a search for lower electronic states, 2 runs (112 to 158 atoms): 235 to 1,078 s each on 16 vCPUs (AMD EPYC, Intel Xeon).", "optB88-vdW single point on a slab in our DFT code, with a search for lower electronic states, 2 runs (112 to 158 atoms): 145 to 213 s each on 16 vCPUs (Intel Xeon).", "RPBE single point on a slab in our DFT code, with a search for lower electronic states, 2 runs (112 to 158 atoms): 84 to 102 s each on 16 vCPUs (AMD EPYC, Intel Xeon).", "searches for saddles and their ends with a learned potential, and not DFT (158 atoms): 29 s on one shared H100.", "rev-vdW-DF2 force constants of an adsorbate by finite differences in our DFT code, 8 runs (158 atoms): 888 to 2,401 s each on 16 vCPUs (AMD EPYC, Intel Xeon)."]}